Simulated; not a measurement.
{"formula": "V4O7F5", "space_group": "C2", "property": "plasma frequency and Fermi velocity", "method": {"name": "r²SCAN+U (U = 1 eV on V)", "program": "The DFT code and BoltzTraP2 26.3.1", "known_error": "In our tests on 28 metals, its plasma frequencies missed the measured ones by 13% in the median and were mostly too high, most of all in the magnets Fe and FeSn, at 1.7 and 2.6 times the measured."}, "notes": ["BoltzTraP2 interpolated the bands from 775 irreducible k-points. The sums over the Fermi surface are at 300 K, without spin–orbit coupling. The plasma frequency is Drude's, unscreened. All electrons are taken to have one mean free path λ, which isn't calculated. Correlations that make electrons heavier are left out.", "These figures depend on the U, and this method can leave a real Mott insulator metallic.", "These are the figures of the magnetic order that is given, and can change much with that order.", "The remaining notes are on the crystal's structure and ground state.", "r²SCAN+U can choose the wrong magnetic order, or give one to a crystal that really has none.", "A U can give moments to a compound with one d electron that really has none, as it does the metal SrVO₃, and VO₂, whose ions really pair."], "caution": "Some of these results are doubtful; see the notes after them.", "values": {"plasma_frequency_eV": 1.11, "rms_fermi_velocity_1e5_m_per_s": 1.52, "resistivity_times_mean_free_path_1e-16_ohm_m2": 70.4, "lowest_plasma_frequency_eV": 0.48, "highest_plasma_frequency_eV": 1.6, "resistivity_times_mean_free_path_along_best_axis_1e-16_ohm_m2": 43.3, "resistivity_times_mean_free_path_along_worst_axis_1e-16_ohm_m2": 191, "spin_polarisation_of_current_percent": 100}, "structure": {"cell": {"a": 9.039, "b": 5.145, "c": 8.659, "beta": 107.29}, "sites": [["V", "4c", 0.1056, 0, 0.8717], ["V", "4c", 0.1529, 0.528, 0.3811], ["O", "2a", 0, 0.1215, 0], ["O", "4c", 0.0028, 0.7521, 0.7916], ["O", "4c", 0.2437, 0.4587, 0.2444], ["O", "4c", 0.2455, 0.3094, 0.5374], ["F", "2b", 0, 0.609, 0.5], ["F", "4c", 0.0099, 0.2434, 0.7102], ["F", "4c", 0.2481, 0.8433, 0.0433]], "relaxed_in": "r²SCAN+U (U = 1 eV on V)", "starting_structure": "a calculated one from the Materials Project"}, "ground_state": {"method": "r²SCAN+U", "program": "dft", "energy_above_hull_meV_per_atom": 23, "magnetic_order": "ferromagnetic"}, "notes_on_the_results": {"notes": ["The plasma frequency is 1.60 eV along b, 0.94 at 15° from [10−1] and 0.48 at 18° from [101], with a root mean square of 1.11.", "The resistivity times λ is 43.3 × 10⁻¹⁶ Ω m² along b, 69.9 at 15° from [10−1] and 191 at 18° from [101], with a harmonic mean of 70.4.", "The mean plasma frequency is 1.11 eV for the majority spin and 0.00 eV for the minority spin, which add in squares. In these sums the two spins have 0.24 and 0.00 states per eV and atom. With one relaxation time, the current's spin polarisation is 100%, in favour of the majority spin.", "In this method it has few carriers, whose number rests on a slight overlap of the bands, so these figures are only rough.", "The remaining notes are on the crystal's structure and ground state.", "Another structure of this formula, one from the Materials Project in space group P1, lies 12 meV per atom below the crystal.", "The crystal comes out as a metal with its U, which suits insulators: a U favours moments, and an order of charges or orbitals that would open a gap can be missed."]}, "run_times": {"this_property": ["r²SCAN+U single point with band energies, 5 runs (16 atoms, 480 k-points, spin-polarised): from 69 s (bands at 115 k-points) to 2.7 min (bands at 775 k-points) on 16 vCPUs (Intel Xeon), summing to 10 min.", "BoltzTraP2, band interpolation and Boltzmann transport, 3 runs (16 atoms, 4 bands): from 2 s (115 irreducible k-points) to 4 s (775 irreducible k-points) on 4 vCPUs (AMD EPYC), summing to 9 s.", "Together these used 2.7 vCPU-hours."]}}